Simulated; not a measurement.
{"formula": "GdErAg2S4", "space_group": "Cmm2", "property": "refractive index and optical absorption", "method": {"name": "r²SCAN by independent particles, moved to HSE06's gap, without excitons, local fields, phonons or spin–orbit coupling", "program": "our DFT code", "known_error": "We have no test on magnets or with 4f electrons held in the core, and in our tests on 54 other crystals with direct gaps over 1.2 eV, it missed the refractive index measured below the gap by 3% on average."}, "notes": ["In a magnet one shift for all transitions is crude, and those within an ion's own shell, which colour many such crystals, are missing. The 4f electrons of Er are held in the core, so every transition from or to them is missing, and the real crystal can absorb light below these onsets. r²SCAN misplaces the f levels of Gd, so the transitions from or to them are unreliable.", "Spin–orbit coupling, which is left out, may lower the onsets.", "The onsets share the error of HSE06's gap. In our tests on 80 compounds of Cu or Ag, HSE06 missed the measured gap by 0.35 eV on average, and was usually too narrow.", "The remaining notes are on the crystal's structure and ground state.", "Er is calculated as trivalent, with its 4f electrons held in the core, so their moment and levels are left out. Its PAW file is pslibrary's, regenerated with an added f projector that was set by agreement with VASP.", "The gap in r²SCAN is typically 20 to 30% too narrow, by our tests.", "r²SCAN can choose the wrong magnetic order, or give one to a crystal that really has none."], "structure": {"cell": {"a": 9.242, "b": 9.257, "c": 4.091}, "sites": [["Ag", "4c", 0.25, 0.25, 0], ["Gd", "2a", 0, 0, 0.2313], ["Er", "2b", 0, 0.5, 0.7682], ["S", "4d", 0.2041, 0, 0.7327], ["S", "4e", 0, 0.3028, 0.2641]], "relaxed_in": "r²SCAN", "starting_structure": "a calculated one from the Open Quantum Materials Database"}, "values": {"refractive_index_at_long_wavelengths": 2.59, "electronic_permittivity": 6.71, "refractive_index_at_589_nm": 2.8, "refractive_index_at_589_nm_by_polarisation": {"along a": 2.83, "along b": 2.83, "along c": 2.74}, "birefringence_at_long_wavelengths": 0.091, "birefringence_at_589_nm": 0.096, "abbe_number": null, "onset_of_direct_absorption_at_1_per_μm_eV": 2.79, "onset_above_band_gap_eV": 0.56, "onset_of_direct_absorption_at_10_per_μm_eV": 3.19, "direct_absorption_at_589_nm_per_μm": 0, "efficiency_of_an_ideal_solar_cell_0.5_μm_thick_by_direct_absorption_percent": 5.8}, "ground_state": {"method": "r²SCAN", "program": "our DFT code", "energy_above_hull_meV_per_atom": 1, "magnetic_order_without_the_4f_moments_of_Er": "antiferromagnetic"}, "notes_on_the_results": {"notes": ["Every transition is moved up by 0.57 eV, which makes the least direct gap 2.23 eV, as in HSE06. That is also its band gap.", "The transition across r²SCAN's least direct gap is forbidden or nearly so: its Kane energy 2|p|²/m is under 0.01 eV. The first transition at that point whose mean Kane energy is 1 eV or more lies 0.55 eV higher.", "Direct absorption that is under 1 per μm, but can still matter in a thick piece, begins at the least direct gap of 2.23 eV.", "Some polarisation reaches 1 per μm at 2.76 eV, and at 2.91 eV all of them do, a spread of 0.15 eV. By axis, it is first reached at 2.89 eV along a, 2.91 eV along b and 2.76 eV along c.", "Up to 9 eV, the mean ε₂, smoothed by 0.1 eV, has peaks of 5.9 at 3.7 eV, 9.1 at 4.7 eV and 6.7 at 8.1 eV.", "The mean index rises by 0.2117 from 656 to 486 nm, for an Abbe number of 8.5, which doesn't count, since the crystal absorbs at or near those wavelengths.", "Sunlight (AM1.5G) offers 10.1 mA/cm² above the band gap of 2.23 eV, of which a film 500 nm thick on a mirror, with no reflection at its front, absorbs 3.3. With only the radiative loss of a perfect absorber with that gap, a film's efficiency would be 5.8%."]}, "run_times": {"this_property": ["Our DFT code, HSE06 single point with band energies (16 atoms, 3×3×3 k-mesh, bands at 5 k-points, spin-polarised): 9.1 min on 16 vCPUs (Intel Xeon).", "Our DFT code, r²SCAN single point with independent-particle optics (16 atoms, 108 k-points, 191 bands, k·p interpolation between the k-points, spin-polarised): 4.2 min on 16 vCPUs (Intel Xeon).", "Our DFT code, r²SCAN single point with independent-particle optics (16 atoms, 108 k-points, 1 k-point for the optics, 61 empty bands, spin-polarised): 69 s on 16 vCPUs (Intel Xeon).", "Together these used 3.8 vCPU-hours."]}}